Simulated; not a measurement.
{"material": "amorphous SiO₂/largely crystalline HfO₂ with an oxide layer of 75% Be and 25% Ca", "family": "dipole layers between amorphous silica and largely crystalline hafnia", "design": {"dopant": "Be", "codopant": "Ca", "share": 25}, "added_cations_1e14_per_cm2": {"Be": 5.44, "Ca": 1.81}, "method": "Learned potentials made this structure. NEP89 quenched the two films, and PET-MAD relaxed them, and then, with every mass set to 25 u, melted the middle of the stack at 5000 K, held it at 3200 K for 4.5 ps, cooled it to 1400 K in 9 ps and then to 100 K, and relaxed it. r²SCAN at 500 eV (PAW, Γ point, dipole correction) then relaxed it for up to 12 steps, towards 0.12 eV/Å. Atoms tagged 0 stayed where the potentials put them, and those tagged 2 moved as one body. The undoped stacks' and crystalline oxides' values were calculated beforehand in the DFT code, with the same PAW files. A threshold shift is the vacuum step of a blank, which is the same stack with a layer of HfO₂, less this stack's.", "check_against_measurements": "This method missed its check: for six elements, differences between mean shifts were 0.32 V off, where 0.25 was allowed and predicting no change gives 0.44. That supports a large change's direction, and not its size. The other quantities are unchecked. No measured shift was compared for Be. No measured shift was compared for Ca.", "limits": "There is no silicon channel, gate metal or fixed charge, and the layer was put at the interface by hand. The potentials have no explicit long-range electrostatics. PET-MAD's energies favour large dipoles more than r²SCAN's do, so it probably exaggerates differences between layers. The slab's free faces can set its gap. The melt's height is fixed by an assumed volume for each oxide, which the added thickness mostly repeats.", "note": "This is one small glass. Its step scatters from glass to glass by 0.6 to 1.2 V, depending on the layer, so only the mean of many is a prediction. A state's shares are as the DFT code divides it among the atoms, and another division would give other shares.", "zero_of_the_shifts": "The blank only adds HfO₂ to HfO₂, which should shift nothing, yet its vacuum step lies 0.26 ± 0.05 V from that of the stack with no layer, for an unknown cause. So the zero of these shifts is unsure by about that much, and those from the blank were mostly more negative than the measured ones. This layer's mean shift is negative from the blank and positive from the stack with no layer, so the calculation doesn't show which way it moves a threshold.", "threshold_shift_of_all_cells_V": {"mean": -0.222, "standard_error": 0.069, "cells": 128, "mean_from_the_stack_with_no_layer": 0.042}, "r2SCAN": {"vacuum_step_hafnia_less_silica_eV": -2.143, "slab_gap_eV": 3.251, "highest_filled_state_shares": {"Si": 0.04, "O": 0.94, "Hf": 0.0, "Be": 0.0, "Ca": 0.02}, "lowest_empty_state_shares": {"Si": 0.0, "O": 0.39, "Hf": 0.61, "Be": 0.0, "Ca": 0.0}, "threshold_shift_V": 0.538, "largest_force_left_eV_per_angstrom": 0.118, "dopants": {"Be": {"effective_coordination_number": 2.94, "oxygen_bond_angstrom": 1.548, "share_of_its_oxygens_on_Si": 0.75, "share_of_its_oxygens_on_Hf": 0.25}, "Ca": {"effective_coordination_number": 6.02, "oxygen_bond_angstrom": 2.389, "share_of_its_oxygens_on_Si": 0.77, "share_of_its_oxygens_on_Hf": 0.46}}, "Si_O_Si_bridges": 39, "oxygens_on_one_Si": 18, "O_O_bonds": 0}, "structure_from_the_learned_potentials": {"cell_angstrom": [10.5, 10.5, 28.0], "elements": "Si Si O O Si O O Si O Si Si Si O O O O Si Si O O O O Si O O O O O Si O Si O O O O O Si O Si O Si O O O O O O O O O Si O Si Si Si Si O Si O O O O O Si Si O O O O O O Si O Hf O Hf O O O O O O O O O Hf O Hf Hf O O O O O O Hf Hf O Hf Hf O O O O O O Hf Hf O Hf Hf Hf O O Hf O Hf O O Hf O Hf O O Hf Hf O Hf O O O O O O Hf O O O O Hf O Hf O O Be O Ca O O Be O Be Be O Be O Ca O O Be", "tags": "0110000100011010001011010101101001010110101110000001011100011110110101012221211111212112122112121111211222211121222122222222121122211122112211111111111111111111", "positions_angstrom": [[4.136, 7.156, 6.439], [8.914, 10.001, 13.137], [7.359, 2.278, 10.907], [8.192, 3.64, 8.757], [0.783, 10.255, 6.091], [3.46, 0.611, 9.123], [5.888, 6.121, 8.658], [3.759, 8.242, 11.776], [10.328, 5.417, 8.036], [1.398, 2.364, 6.584], [1.23, 7.497, 6.01], [6.912, 4.536, 14.842], [9.4, 9.406, 11.676], [1.045, 3.868, 6.16], [3.097, 4.642, 10.903], [9.166, 0.664, 8.956], [3.33, 0.616, 7.516], [4.938, 7.411, 9.054], [6.853, 5.158, 13.374], [4.761, 0.127, 6.976], [5.356, 1.784, 12.7], [9.869, 4.978, 16.772], [5.347, 4.935, 7.635], [9.114, 6.885, 12.033], [4.253, 4.158, 8.545], [1.26, 6.71, 14.963], [7.31, 9.97, 7.192], [1.347, 6.368, 9.947], [8.876, 8.046, 10.937], [4.71, 5.647, 6.32], [8.479, 3.263, 10.329], [0.608, 2.029, 7.965], [0.932, 1.259, 5.455], [2.902, 9.396, 11.054], [3.703, 7.352, 7.998], [2.755, 7.025, 12.181], [5.804, 9.42, 7.26], [5.928, 0.142, 10.637], [9.688, 4.277, 15.265], [8.168, 1.87, 6.81], [0.008, 1.466, 9.372], [9.794, 10.191, 6.687], [7.278, 9.599, 13.254], [9.416, 0.976, 13.304], [4.694, 8.839, 12.964], [0.265, 6.257, 5.567], [1.03, 7.616, 7.639], [5.348, 8.243, 6.192], [2.071, 10.156, 7.109], [5.714, 8.797, 8.764], [7.937, 3.423, 7.184], [10.006, 2.646, 10.376], [8.584, 0.428, 7.434], [2.654, 0.418, 10.548], [4.491, 4.058, 10.211], [2.05, 5.826, 11.299], [6.418, 3.913, 7.007], [10.377, 4.962, 6.473], [2.784, 7.264, 5.582], [4.632, 7.512, 10.606], [5.682, 3.665, 15.4], [8.497, 4.522, 11.381], [4.648, 0.157, 19.007], [0.256, 6.779, 8.804], [5.875, 1.636, 11.193], [7.34, 8.231, 10.592], [2.973, 2.084, 6.886], [9.637, 7.671, 9.522], [0.846, 8.879, 5.24], [2.801, 1.362, 11.853], [8.918, 4.305, 6.229], [5.864, 9.322, 14.025], [3.469, 0.206, 22.696], [10.089, 7.203, 21.233], [5.955, 1.954, 20.933], [8.757, 5.434, 18.555], [5.953, 5.453, 20.94], [7.483, 7.044, 18.42], [6.163, 8.036, 15.01], [5.5, 0.043, 15.029], [7.131, 5.805, 15.88], [2.186, 7.309, 18.127], [0.704, 8.952, 20.94], [2.224, 4.942, 17.049], [0.702, 5.454, 20.946], [0.815, 6.513, 16.793], [4.979, 5.562, 17.292], [2.176, 1.954, 22.325], [5.667, 0.1, 16.976], [8.718, 3.702, 22.701], [8.679, 1.959, 20.737], [1.663, 2.487, 17.869], [9.557, 0.226, 19.019], [3.432, 1.961, 20.741], [7.214, 9.364, 17.37], [10.089, 3.703, 21.23], [3.23, 1.738, 18.72], [4.18, 2.0, 16.941], [2.347, 2.94, 15.795], [8.503, 2.16, 18.612], [5.954, 8.952, 20.937], [8.242, 3.592, 15.116], [6.694, 1.695, 17.732], [3.43, 8.951, 20.744], [3.467, 3.703, 22.699], [8.676, 5.452, 20.744], [2.175, 5.452, 22.329], [3.354, 8.892, 18.65], [4.572, 8.823, 17.075], [8.944, 8.731, 18.289], [2.175, 8.952, 22.328], [0.549, 0.806, 17.275], [8.718, 0.206, 22.691], [8.716, 7.203, 22.703], [7.424, 8.952, 22.325], [10.026, 7.077, 19.033], [10.092, 0.204, 21.224], [6.277, 3.702, 22.75], [3.426, 5.452, 20.743], [7.426, 1.954, 22.321], [3.466, 7.202, 22.698], [4.842, 0.204, 21.226], [6.279, 0.205, 22.751], [1.026, 3.702, 22.757], [3.443, 5.609, 18.544], [7.424, 5.452, 22.328], [7.33, 4.012, 18.384], [5.667, 3.503, 17.348], [1.029, 0.204, 22.751], [1.026, 7.205, 22.76], [6.276, 7.204, 22.753], [4.763, 2.478, 10.324], [2.094, 0.001, 18.535], [10.466, 9.417, 16.949], [4.838, 3.703, 21.225], [8.678, 8.949, 20.742], [4.313, 3.667, 19.013], [4.577, 7.248, 19.16], [0.704, 1.955, 20.937], [4.839, 7.201, 21.227], [9.497, 1.96, 16.995], [6.122, 7.277, 16.928], [9.359, 7.469, 16.487], [9.758, 3.723, 19.185], [6.91, 4.825, 11.872], [5.754, 4.748, 10.917], [0.9, 1.796, 13.218], [1.542, 1.123, 15.606], [9.504, 8.999, 14.305], [9.861, 8.718, 15.711], [0.832, 5.36, 12.317], [6.467, 9.358, 10.216], [0.662, 5.956, 13.791], [0.563, 3.503, 14.953], [9.589, 5.434, 12.2], [3.092, 2.723, 14.044], [8.091, 7.157, 14.101], [1.07, 0.557, 10.143], [9.675, 5.425, 14.057], [3.863, 1.978, 12.911]]}, "structure_after_r2SCAN": {"cell_angstrom": [10.5, 10.5, 28.0], "elements": "Si Si O O Si O O Si O Si Si Si O O O O Si Si O O O O Si O O O O O Si O Si O O O O O Si O Si O Si O O O O O O O O O Si O Si Si Si Si O Si O O O O O Si Si O O O O O O Si O Hf O Hf O O O O O O O O O Hf O Hf Hf O O O O O O Hf Hf O Hf Hf O O O O O O Hf Hf O Hf Hf Hf O O Hf O Hf O O Hf O Hf O O Hf Hf O Hf O O O O O O Hf O O O O Hf O Hf O O Be O Ca O O Be O Be Be O Be O Ca O O Be", "tags": "0110000100011010001011010101101001010110101110000001011100011110110101012221211111212112122112121111211222211121222122222222121122211122112211111111111111111111", "positions_angstrom": [[4.136, 7.156, 6.439], [8.81, 9.834, 13.091], [7.343, 2.184, 10.84], [8.192, 3.64, 8.757], [0.783, 10.255, 6.091], [3.46, 0.611, 9.123], [5.888, 6.121, 8.658], [3.636, 8.124, 11.708], [10.328, 5.417, 8.036], [1.398, 2.364, 6.584], [1.23, 7.497, 6.01], [6.751, 4.246, 14.662], [9.339, 9.33, 11.614], [1.045, 3.868, 6.16], [3.019, 4.513, 10.869], [9.166, 0.664, 8.956], [3.33, 0.616, 7.516], [4.938, 7.411, 9.054], [6.707, 5.04, 13.282], [4.761, 0.127, 6.976], [5.351, 1.82, 12.679], [9.656, 4.631, 16.521], [5.347, 4.935, 7.635], [9.065, 6.796, 11.975], [4.253, 4.158, 8.545], [1.006, 6.578, 14.901], [7.31, 9.97, 7.192], [1.34, 6.339, 9.928], [8.822, 7.966, 10.893], [4.71, 5.647, 6.32], [8.447, 3.199, 10.301], [0.608, 2.029, 7.965], [0.932, 1.259, 5.455], [2.781, 9.258, 10.949], [3.703, 7.352, 7.998], [2.68, 6.895, 12.155], [5.804, 9.42, 7.26], [5.879, 0.069, 10.702], [9.51, 3.986, 14.991], [8.168, 1.87, 6.81], [0.008, 1.46, 9.36], [9.794, 10.191, 6.687], [7.2, 9.316, 13.204], [9.238, 0.828, 13.279], [4.555, 8.703, 12.893], [0.265, 6.257, 5.567], [1.03, 7.616, 7.639], [5.348, 8.243, 6.192], [2.071, 10.156, 7.109], [5.714, 8.797, 8.764], [7.937, 3.423, 7.184], [9.992, 2.616, 10.393], [8.584, 0.428, 7.434], [2.647, 0.317, 10.51], [4.444, 3.994, 10.185], [1.989, 5.707, 11.26], [6.418, 3.913, 7.007], [10.377, 4.962, 6.473], [2.784, 7.264, 5.582], [4.582, 7.444, 10.587], [5.547, 3.312, 15.152], [8.411, 4.451, 11.34], [4.393, -0.279, 18.754], [0.256, 6.779, 8.804], [5.85, 1.59, 11.181], [7.283, 8.145, 10.56], [2.973, 2.084, 6.886], [9.606, 7.646, 9.488], [0.846, 8.879, 5.24], [2.857, 1.193, 11.833], [8.918, 4.305, 6.229], [5.76, 9.05, 13.928], [3.208, -0.269, 22.396], [9.828, 6.728, 20.932], [5.694, 1.479, 20.632], [8.446, 4.966, 18.243], [5.691, 4.978, 20.64], [7.24, 6.629, 18.257], [5.998, 7.731, 14.888], [5.375, -0.212, 14.882], [6.97, 5.424, 15.81], [1.953, 6.844, 18.027], [0.442, 8.477, 20.64], [1.941, 4.557, 16.819], [0.44, 4.979, 20.646], [0.529, 6.214, 16.71], [4.721, 5.105, 17.009], [1.915, 1.479, 22.024], [5.448, -0.334, 16.81], [8.456, 3.227, 22.401], [8.417, 1.484, 20.437], [1.364, 2.023, 17.604], [9.329, -0.243, 18.736], [3.17, 1.486, 20.44], [6.961, 8.938, 17.233], [9.827, 3.229, 20.929], [2.965, 1.307, 18.427], [3.927, 1.609, 16.683], [2.079, 2.651, 15.596], [8.295, 1.684, 18.306], [5.692, 8.478, 20.637], [8.084, 3.296, 14.812], [6.455, 1.261, 17.507], [3.168, 8.477, 20.444], [3.206, 3.228, 22.399], [8.414, 4.978, 20.444], [1.914, 4.977, 22.029], [3.092, 8.457, 18.366], [4.3, 8.408, 16.804], [8.706, 8.289, 18.048], [1.913, 8.477, 22.028], [0.361, 0.328, 16.888], [8.456, -0.269, 22.391], [8.455, 6.728, 22.402], [7.162, 8.477, 22.025], [9.802, 6.59, 18.714], [9.83, -0.271, 20.924], [6.015, 3.227, 22.45], [3.165, 4.978, 20.442], [7.164, 1.479, 22.021], [3.205, 6.728, 22.397], [4.58, -0.271, 20.926], [6.017, -0.27, 22.45], [0.765, 3.227, 22.456], [3.216, 5.158, 18.274], [7.162, 4.977, 22.027], [7.072, 3.54, 18.124], [5.422, 3.058, 17.062], [0.767, -0.27, 22.45], [0.765, 6.73, 22.46], [6.014, 6.729, 22.453], [4.764, 2.424, 10.277], [1.881, -0.427, 18.21], [10.488, 8.826, 16.812], [4.577, 3.228, 20.925], [8.416, 8.475, 20.442], [4.06, 3.22, 18.746], [4.397, 6.809, 18.842], [0.442, 1.48, 20.637], [4.577, 6.726, 20.926], [9.243, 1.408, 16.67], [5.857, 6.868, 16.787], [9.03, 7.155, 16.237], [9.503, 3.264, 18.876], [6.839, 4.757, 11.787], [5.683, 4.727, 10.861], [0.749, 1.553, 12.931], [1.338, 0.786, 15.265], [9.457, 8.82, 14.203], [9.818, 8.296, 15.523], [0.751, 5.228, 12.235], [6.43, 9.304, 10.236], [0.522, 5.798, 13.697], [0.362, 3.199, 14.668], [9.505, 5.328, 12.125], [2.983, 2.605, 13.938], [7.959, 6.95, 14.035], [1.054, 0.561, 10.169], [9.535, 5.213, 13.882], [3.844, 1.887, 12.87]]}, "run_times": ["melt and quench of 2 cells with the learned potential PET-MAD, 64 runs (160 atoms): 3,147 to 11,234 s each on 4 vCPUs (AMD EPYC, Intel Xeon).", "r²SCAN relaxation, 128 runs (160 atoms): 100 to 1,109 s each on 16 vCPUs (AMD EPYC, Intel Xeon).", "HSE06 single point, 4 runs (160 atoms): 388 to 697 s each on 16 vCPUs (AMD EPYC, Intel Xeon)."]}